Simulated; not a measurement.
{"formula": "RuPdZnGa", "space_group": "Pmmm", "property": "Mössbauer parameters", "of": {"nucleus": "99Ru"}, "method": {"name": "r²SCAN", "program": "dft", "known_error": "In our tests its isomer shifts missed 11 measured ones by 0.06 mm/s on average, of a range of 1.9."}, "notes": ["The parameters are for atoms at rest. Velocities are for the γ ray of 89.4 keV. The coupling is eQVzz, for the excited level's tabulated quadrupole moment Q of +231 mb (Stone, IAEA, INDC(NDS)-0833, 2021).", "The isomer shift is against Ru metal, from the density at the nucleus by a straight line that is fitted to the measured shifts of 11 sites. Four of those are complex ions, which we calculated in salts of our own choice. We haven't compared this nucleus's calculated couplings with measured ones.", "Where the asymmetry is near 1, the signs and Vzz's axis say little."], "values": {"sites": {"Ru": {"isomer_shift_mm_per_s": -0.66, "quadrupole_coupling_mm_per_s": 0.21, "Vzz_1e21_V_per_m2": 2.75, "asymmetry": 0.98}}}, "structure": {"cell": {"a": 3.113, "b": 4.138, "c": 4.252}, "sites": [["Ru", "1a", 0, 0, 0], ["Pd", "1g", 0, 0.5, 0.5], ["Zn", "1d", 0.5, 0, 0.5], ["Ga", "1f", 0.5, 0.5, 0]], "relaxed_in": "r²SCAN", "starting_structure": "a calculated one from the Alexandria database"}, "ground_state": {"method": "r²SCAN", "program": "dft", "energy_above_hull_meV_per_atom": 19, "magnetic_order": "none"}, "notes_on_the_results": {"notes": ["At Ru the asymmetry is so near 1 that the quadrupole coupling and Vzz have no sign.", "By Löwdin's projections, Ru's d orbitals hold 7.72 electrons, and dxy + dx²−y² − (dxz + dyz)/2 − dz² is +0.06, with z along the axis of Vzz. These counts move charge from anions to cations, so they compare only between sites with like neighbours, and to about 0.03 electron. A positive imbalance makes Vzz more positive, but uneven p orbitals, which aren't counted, often outweigh it."]}, "run_times": {"this_property": ["r²SCAN single point with electric field gradients, 2 runs (4 atoms): 12 s (6,916 k-points) and 29 s (18,050 k-points) on 16 vCPUs (AMD EPYC).", "r²SCAN single point (4 atoms, 3,630 k-points): 38 s on 4 vCPUs (Intel Xeon).", "Together these used 13 vCPU-minutes."]}}